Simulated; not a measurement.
{"formula": "Rb3MnH5", "space_group": "I4/mcm", "property": "electronic permittivity and Born charges", "method": {"name": "HSE06 perturbation theory, with the ions held, on the structure from r²SCAN, in its magnetic order", "program": "dft", "known_error": "In our tests of HSE06 on 15 magnetic insulators, beside four in which it gave no value or didn't finish, the electronic permittivity was typically 6% from the measured one, and no crystal's mean error was much over 10%, except in two compounds of Eu, whose values were 20 and 51% too high."}, "notes": ["The indices and the reflectance, at normal incidence, hold well below the gap and above the vibrations, and the polarisability is by Clausius and Mossotti's relation. A single permittivity is a mean over directions, and the single index and the reflectance follow from the mean electronic permittivity. The principal indices are listed lowest first, and the birefringence is their spread.", "Tensors have x along a and y in the plane of a and b, and a Born tensor is that of the atom at its site's listed position, with a row for each direction of the field. An element's sites are numbered in the structure's order.", "The structure's stability wasn't tested in HSE06.", "The remaining notes are on the crystal's structure and ground state.", "r²SCAN can choose the wrong magnetic order, or give one to a crystal that really has none."], "caution": "The crystal's structure or ground state is in some doubt; see the notes after the results.", "structure": {"cell": {"a": 7.91, "c": 12.045}, "sites": [["Rb", "4a", 0, 0, 0.25], ["Rb", "8h", 0.1814, 0.6814, 0], ["Mn", "4b", 0, 0.5, 0.25], ["H", "4c", 0, 0, 0], ["H", "16l", 0.125, 0.625, 0.3393]], "relaxed_in": "r²SCAN", "starting_structure": "a calculated one from the Materials Project"}, "values": {"electronic_permittivity": 2.85, "refractive_index": 1.69, "principal_refractive_indices": [1.683, 1.683, 1.699], "birefringence": 0.016, "reflectance_below_the_gap": 0.066, "electronic_polarisability_Å3_per_formula_unit": 17.2, "electronic_permittivity_tensor": [[2.83, 0, 0], [0, 2.83, 0], [0, 0, 2.89]], "born_charges_e": [{"site": "Rb1", "mean": 1.12, "tensor": [[1.17, 0, 0], [0, 1.17, 0], [0, 0, 1.04]]}, {"site": "Rb2", "mean": 1.07, "tensor": [[1.04, 0.05, 0], [0.05, 1.04, 0], [0, 0, 1.13]]}, {"site": "Mn", "mean": 0.88, "tensor": [[0.81, 0, 0], [0, 0.81, 0], [0, 0, 1.01]]}, {"site": "H1", "mean": -1.03, "tensor": [[-1.01, 0.05, 0], [-0.05, -1.01, 0], [0, 0, -1.05]]}, {"site": "H2", "mean": -0.78, "tensor": [[-0.76, -0.13, -0.13], [-0.13, -0.76, -0.13], [-0.15, -0.15, -0.81]]}]}, "ground_state": {"method": "r²SCAN", "program": "dft", "energy_above_hull_meV_per_atom": 0, "magnetic_order": "antiferromagnetic"}, "notes_on_the_results": {"notes": ["The remaining notes are on the crystal's structure and ground state.", "Without a U, the gap in r²SCAN of a compound with moments on an open d shell can be several times too narrow."]}, "run_times": {"this_property": ["HSE06 single point (18 atoms, 16 k-points, spin-polarised): 29 s on 16 vCPUs (AMD EPYC).", "HSE06 DFPT permittivity and Born charges with their ground state (18 atoms, 16 k-points, further k-points of its own for the field's response, spin-polarised): 2.8 min on 32 vCPUs (AMD EPYC).", "Together these used 97 vCPU-minutes."]}}